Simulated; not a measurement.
{"formula": "KLiInI3", "space_group": "P2_1/m", "property": "electric field gradients and quadrupole couplings", "method": {"name": "r²SCAN+rVV10", "program": "dft", "known_error": "In our tests on 74 crystals, 83 quadrupole couplings of various elements lay typically 10% from the measured ones, and within 25% four times in five, though small ones can be far off."}, "notes": ["The gradients are for atoms at rest. Vzz is the tensor's principal value of largest size. A coupling is the size of eQVzz/h, for the isotope's tabulated quadrupole moment Q (Stone, IAEA, INDC(NDS)-0833, 2021). A site's number counts its element's sites in the structure's order.", "Spin–orbit coupling is left out, which can move the gradients at and beside In and I. In our tests it moved some heavy elements' by next to nothing, and Bi's in Bi₂Se₃ by over half.", "The remaining notes are on the crystal's structure and ground state.", "The gap of a halide in r²SCAN+rVV10 is typically 25 to 35% too narrow, by our tests."], "caution": "Some of these results are doubtful; see the notes after them.", "structure": {"cell": {"a": 10.289, "b": 4.597, "c": 10.47, "beta": 94.49}, "sites": [["K", "2e", 0.1443, 0.25, 0.1919], ["Li", "2e", 0.0929, 0.25, 0.5921], ["In", "2e", 0.6262, 0.25, 0.1802], ["I", "2e", 0.118, 0.25, 0.8512], ["I", "2e", 0.6169, 0.25, 0.876], ["I", "2e", 0.8241, 0.25, 0.5263]], "relaxed_in": "r²SCAN+rVV10", "starting_structure": "a calculated one from the Alexandria database"}, "values": {"sites": {"K": {"Vzz_1e21_V_per_m2": 0.72, "asymmetry": 0.35, "isotope": "39K", "quadrupole_coupling_size_MHz": 1.04, "highest_NQR_line_MHz": 0.532}, "Li": {"Vzz_1e21_V_per_m2": -0.034, "asymmetry": 0.82, "isotope": "7Li", "quadrupole_coupling_size_MHz": 0.033, "highest_NQR_line_MHz": 0.018}, "In": {"Vzz_1e21_V_per_m2": -4.07, "asymmetry": 0.31, "isotope": "115In", "quadrupole_coupling_size_MHz": 75.9, "highest_NQR_line_MHz": 12.6}, "I1": {"Vzz_1e21_V_per_m2": -4.24, "asymmetry": 0.68, "Vzz_axis": "along b", "isotope": "127I", "quadrupole_coupling_size_MHz": 70.5, "highest_NQR_line_MHz": 19.7}, "I2": {"Vzz_1e21_V_per_m2": 4.59, "asymmetry": 0.99, "isotope": "127I", "quadrupole_coupling_size_MHz": 76.4, "highest_NQR_line_MHz": 20.3}, "I3": {"Vzz_1e21_V_per_m2": 6.6, "asymmetry": 0.25, "Vzz_axis": "along b", "isotope": "127I", "quadrupole_coupling_size_MHz": 110, "highest_NQR_line_MHz": 32.6}}}, "ground_state": {"method": "r²SCAN+rVV10", "program": "dft", "energy_above_hull_meV_per_atom": 50, "magnetic_order": "none"}, "notes_on_the_results": {"notes": ["By Löwdin's projections, I1's p orbital along the axis of Vzz holds 1.86 electrons, and the two across it 1.86 each on average; I2's p orbital along the axis of Vzz holds 1.76 electrons, and the two across it 1.82 each on average; I3's p orbital along the axis of Vzz holds 1.87 electrons, and the two across it 1.89 each on average. These counts move charge from anions to cations, so they compare only between sites with like neighbours, and to about 0.03 electron. In our tests an imbalance of under 0.2 electron followed the gradient poorly.", "Where the asymmetry is near 1, Vzz's sign and axis say little."]}, "run_times": {"this_property": ["r²SCAN+rVV10 single point with electric field gradients (12 atoms, 84 k-points): 13 s on 16 vCPUs (Intel Xeon).", "r²SCAN+rVV10 single point (12 atoms, 84 k-points): 20 s on 16 vCPUs (Intel Xeon).", "Together these used 8.8 vCPU-minutes."]}}